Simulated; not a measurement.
{"formula": "TiZn2Sn", "space_group": "P4/mmm", "property": "plasma frequency and Fermi velocity", "method": {"name": "r²SCAN", "program": "The DFT code and BoltzTraP2 26.3.1", "known_error": "In our tests on 28 metals, its plasma frequencies missed the measured ones by 13% in the median and were mostly too high, most of all in the magnets Fe and FeSn, at 1.7 and 2.6 times the measured."}, "notes": ["BoltzTraP2 interpolated the bands from 292 irreducible k-points. The sums over the Fermi surface are at 300 K, without spin–orbit coupling. The plasma frequency is Drude's, unscreened. All electrons are taken to have one mean free path λ, which isn't calculated. Correlations that make electrons heavier are left out.", "The remaining notes are on the crystal's structure and ground state.", "r²SCAN puts grey tin, the reference for Sn, about 0.1 eV per atom too far below white tin, the metal (against the real difference in Mehl et al., arXiv:2010.07168). So a metal's formation energy can be about 0.1 eV too high for each Sn atom, as our fit to measured intermetallics also finds, with a wide scatter. That changes its energy above the hull only where elemental Sn is a competing phase."], "values": {"plasma_frequency_eV": 4.82, "rms_fermi_velocity_1e5_m_per_s": 7.02, "resistivity_times_mean_free_path_1e-16_ohm_m2": 16.0, "lowest_plasma_frequency_eV": 4.67, "highest_plasma_frequency_eV": 4.9, "resistivity_times_mean_free_path_along_best_axis_1e-16_ohm_m2": 15.8, "resistivity_times_mean_free_path_along_worst_axis_1e-16_ohm_m2": 16.3}, "structure": {"cell": {"a": 4.024, "c": 4.089}, "sites": [["Ti", "1a", 0, 0, 0], ["Zn", "2e", 0, 0.5, 0.5], ["Sn", "1c", 0.5, 0.5, 0]], "relaxed_in": "r²SCAN", "starting_structure": "a calculated one from the Alexandria database"}, "ground_state": {"method": "r²SCAN", "program": "dft", "energy_above_hull_meV_per_atom": 31, "magnetic_order": "none"}, "notes_on_the_results": {"notes": ["The plasma frequency is 4.90 eV in the ab plane and 4.67 along c, with a root mean square of 4.82. On their own k-mesh, these sums have 0.30 states per eV and atom at the Fermi level.", "The resistivity times λ is 15.8 × 10⁻¹⁶ Ω m² in the ab plane and 16.3 along c, with a harmonic mean of 16.0."]}, "run_times": {"this_property": ["r²SCAN single point with band energies, 3 runs (4 atoms, 640 k-points): from 11 s (bands at 115 k-points) to 14 s (bands at 292 k-points) on 4 vCPUs (AMD EPYC), summing to 38 s.", "BoltzTraP2, band interpolation and Boltzmann transport, 2 runs (4 atoms, 3 bands): 9 s (115 irreducible k-points) and 9 s (292 irreducible k-points) on 4 vCPUs (Intel Xeon).", "Together these used 3.7 vCPU-minutes."]}}